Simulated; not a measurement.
{"formula": "Rb9Au3O2", "space_group": "P-3m1", "property": "orbital make-up of the electronic states", "method": {"name": "r²SCAN, with Löwdin's projections of the states", "program": "our DFT code", "known_error": "In our tests on 61 crystals, our DFT code and VASP agreed within 0.05 eV on a centre and 1 point on a share nine times in ten, but another choice of orbitals often changes a share by 10 to 60% of itself, and typically moves a centre by 0.1 eV, or by 0.3 for an early metal's d and 0.7 for a metal's p."}, "notes": ["Our DFT code projects the states on free atoms' orbitals, made orthogonal by Löwdin's method, and our own script averages over energy, so counts and shares are approximate.", "A shell's centre is the mean energy of the middle 80% of its filled states, over all its element's atoms, and its marks are the means around their 10% and 90% points. Its count includes its share of the bonds, so a formally empty shell has one too.", "What a shell has below the lowest energy that is counted, as in the 2s bands of N, O and F, is left out, so its count can be short.", "Energies are from the Fermi level, and states are counted down to −12 eV, or −17 for Rb 4p. A shell may have gaps between its marks, so its centre is a mean and needn't be a level. Weight in a distant band can pull a mark far out, and the centre too.", "Densities of states are of both spins, and are converged to about 5%, except beside narrow peaks and in dips. Those at the Fermi level are averaged over about 0.1 eV, so beside a steep edge they take in its tail.", "The empty d shell of Rb isn't projected on, though those of Ca, Sr and Ba are. So the other atoms' figures take in part of that weight, and can read up to about a fifth higher than they would beside one of those three.", "These states are calculated without spin–orbit coupling, which would split Au 5d and Rb 4p."], "caution": "Some of these results are doubtful; see the notes after them.", "structure": {"cell": {"a": 7.874, "c": 9.664}, "sites": [["Rb", "3e", 0.5, 0, 0], ["Rb", "6i", 0.1758, 0.8242, 0.3201], ["Au", "1a", 0, 0, 0], ["Au", "2d", "1/3", "2/3", 0.6521], ["O", "2d", "1/3", "2/3", 0.168]], "relaxed_in": "r²SCAN", "starting_structure": "a calculated one from the Alexandria database"}, "values": {"filled_shells": {"Rb 4p": {"electrons_per_atom": 5.9, "centre_eV": -12.92, "lower_mark_eV": -13.3, "upper_mark_eV": -12.4}, "Au 5d": {"electrons_per_atom": 9.9, "centre_eV": -4.12, "lower_mark_eV": -4.2, "upper_mark_eV": -4.1}, "O 2p": {"electrons_per_atom": 5.3, "centre_eV": -1.85, "lower_mark_eV": -2.1, "upper_mark_eV": -1.6}}, "states_at_the_fermi_level_per_eV_per_atom": 0.38, "mean_states_per_eV_per_atom_in_ranges_from_the_fermi_level": {"−1.5 to 0 eV": 0.095, "−0.3 to 0 eV": 0.29, "0 to 0.3 eV": 0.54, "0 to 1.5 eV": 0.66}, "shares_at_the_fermi_level_percent": {"O 2p": 4, "the rest": 95}, "states_at_the_fermi_level_per_eV_per_atom_of_its_element": {"Au 5d": 0.005, "O 2p": 0.11}}, "ground_state": {"method": "r²SCAN", "program": "our DFT code", "energy_above_hull_meV_per_atom": 25, "magnetic_order": "none"}, "notes_on_the_results": {"notes": ["Within 1.5 eV of the Fermi level the density of states, per eV and atom and averaged over about 0.1 eV, is highest (1.10) at +1.30 eV. Unaveraged, it is under 0.002, as in a gap or a very light band, from about −1.58 to −0.68 eV.", "The rest of the states lies in shells that aren't named, such as most elements' outer s, or in no orbital, as between the atoms. At the Fermi level it is so large that the named shells are a poor description. Most metals' empty p shells aren't projected on, so their neighbours' counts and shares take in part of that weight."]}, "run_times": {"this_property": ["Our DFT code, r²SCAN single point with density of states (14 atoms, 100 k-points, 700-point k-mesh for the density of states): 57 s on 16 vCPUs (Intel Xeon)."]}}